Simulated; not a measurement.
{"formula": "NbCo", "space_group": "Pnma", "property": "altermagnetism and spin splitting", "method": {"name": "r²SCAN", "program": "dft", "known_error": "Its classing of a given order agreed with a second analysis for all 137 antiferromagnets in our tests, so it is as sure as the calculated order and structure."}, "notes": ["These values belong to the calculated collinear order, which may well not be the real one, and another order would have others.", "In the calculated order, spins are opposed in all of the Co–Co pairs at 2.64 Å and in none at 2.89 Å. The real crystal's pattern can be another.", "The remaining notes are on the crystal's structure and ground state.", "r²SCAN puts the magnetic metals Cr, Fe and Co too low in energy beside many of their compounds, so one that has been made can seem unstable, most of all where that element is among its competing phases.", "r²SCAN can give a metal moments that are too large, or that the real one lacks, and can choose the wrong order."], "structure": {"cell": {"a": 5.354, "b": 4.16, "c": 5.15}, "sites": [["Nb", "4c", 0.1613, 0.25, 0.1274], ["Co", "4c", 0.0637, 0.25, 0.643]], "relaxed_in": "r²SCAN", "starting_structure": "a calculated one from the Alexandria database"}, "values": {"is_altermagnet": false, "largest_spin_moment_within_a_sphere_μB": 1.12, "best_other_order_less_best_altermagnet_meV_per_magnetic_atom": -36}, "ground_state": {"method": "r²SCAN", "program": "dft", "energy_above_hull_meV_per_atom": 70, "magnetic_order": "antiferromagnetic"}, "notes_on_the_results": {"notes": ["It isn't an altermagnet, since an inversion takes one spin's atoms to the other's, which makes the two spins' bands the same at every k-point. Of the orders that were searched, the best altermagnet lies 36 meV per Co higher. That compares the best order of each sort on the structure and k-points of the search's rougher runs, and so leaves out what each gains by relaxing.", "The remaining notes are on the crystal's structure and ground state.", "The crystal lies 70 meV per atom above another structure of this formula, one built by analogy with a form of NbRh, in space group Pm-3m."]}}